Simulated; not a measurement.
{"formula": "MnRuBe4", "space_group": "F-43m", "property": "magnetic ground state among collinear orders", "method": {"name": "r²SCAN", "program": "dft", "known_error": "On metals of V to Ni other than oxides and halides in our tests, it told rightly whether a magnet has a net moment or is an antiferromagnet in 82 of 96, made strong magnets' net moments 14% too large on average, and gave moments to 13 of 22 that have no magnetic order. Its competing phases and elements may have used any of our builds. Put on one zero, their energies agreed within 0.13 meV per atom in nine of ten, but about one magnetic run in fifty ended in another state."}, "notes": ["The moments are spins alone, and a site's is that within a sphere whose radius is about 0.4 of its atom's shortest bond.", "The polarisation is averaged over about 0.1 eV.", "Moments that are too large can reverse the polarisation's sign, as they do in iron.", "In our tests r²SCAN made most magnetic metals' net moments too large, a few by over half. A weak moment can be several times too large, and even a large one may not be real."], "caution": "Some of these results are doubtful; see the notes after them.", "values": {"magnetic_order": "ferromagnetic", "kind_of_order_is_decided_in_this_method": true, "net_moment_μB_per_formula_unit": 3.05, "magnetisation_T": 0.63, "site_moments_μB": {"Mn": 3.14, "Ru": 0.25, "Be": -0.05}, "spin_polarisation_at_fermi_level_percent": 72, "list_of_orders": [{"order": "parallel spins", "energy_meV_per_magnetic_atom": 0}, {"order": "spins opposed in 1/4 of the Mn–Mn pairs at 4.30 Å and half at 6.08 Å", "energy_meV_per_magnetic_atom": 61}, {"order": "spins opposed in 2/3 of the Mn–Mn pairs at 4.30 Å and none at 6.08 Å", "energy_meV_per_magnetic_atom": 126}, {"order": "spins opposed in half of the Mn–Mn pairs at 4.30 Å and all at 6.08 Å", "energy_meV_per_magnetic_atom": 146}]}, "structure": {"cell": {"a": 6.078}, "sites": [["Mn", "4a", 0, 0, 0], ["Ru", "4c", 0.25, 0.25, 0.25], ["Be", "16e", 0.6247, 0.6247, 0.6247]], "relaxed_in": "r²SCAN", "starting_structure": "a calculated one from the Alexandria database"}, "ground_state": {"method": "r²SCAN", "program": "dft", "energy_above_hull_meV_per_atom": 0}, "notes_on_the_results": {"notes": ["By their coarse meshes of k-points, the list's energies can be several meV off.", "This is the lowest state found from five collinear starts. The list's distances and energies, per Mn, are from rougher runs with fewer k-points, on the structure relaxed from parallel spins. With the two compared states relaxed and with the full k-points, the best other state of short period (spins opposed in 2/3 of the pairs at 4.30 Å and none at 6.08 Å) lies 124 meV per Mn higher. An order that turns over less often, as with two layers up and two down, or unevenly, as with one spin in four, lies closer to parallel spins, at +62 meV per Mn with the full k-points, but isn't counted as the best other state. The list leaves out further states, from +217 up."]}}